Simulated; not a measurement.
{"formula": "KGaCl3", "space_group": "P2_1/c", "property": "band gap", "method": {"name": "HSE06, without phonons or spin–orbit coupling, but for the values that name the coupling", "program": "dft"}, "notes": ["Coordinates of k are in the reciprocal axes of the conventional cell."], "caution": "The crystal's structure or ground state is in some doubt; see the notes after the results.", "values": {"band_gap_eV": 5.26, "gap_type": "indirect", "valence_top_at": "Γ", "conduction_bottom_at": "zone-boundary point k = (0.5, 0, 0)", "least_direct_gap_eV": 5.33, "least_direct_gap_at": "zone-boundary point k = (0, 0.5, 0.5)", "band_gap_with_spin_orbit_eV": 5.26}, "structure": {"cell": {"a": 7.034, "b": 8.246, "c": 11.692, "beta": 122.56}, "sites": [["K", "4e", 0.2982, 0.1375, 0.251], ["Ga", "4e", 0.3603, 0.5987, 0.4342], ["Cl", "4e", 0.102, -0.0139, 0.7266], ["Cl", "4e", 0.1829, 0.6887, 0.5327], ["Cl", "4e", 0.5328, 0.6796, 0.9176]], "relaxed_in": "r²SCAN+rVV10", "starting_structure": "a calculated one from the Open Quantum Materials Database"}, "ground_state": {"method": "r²SCAN+rVV10", "program": "dft", "energy_above_hull_meV_per_atom": 16, "band_gap_eV": 4.52, "magnetic_order": "none"}, "notes_on_the_results": {"notes": ["Spin–orbit coupling doesn't change the gap in r²SCAN on this structure, and so is taken not to change HSE06's.", "The remaining notes are on the crystal's structure and ground state.", "The crystal's relaxation moved far from the starting structure.", "The crystal lies 16 meV per atom above another structure of this formula, one built by analogy with a form of KInBr₃, in space group P-3."], "on_the_method": {"known_error": "In our tests on ten ionic halides to which it gave 4 to 6 eV, HSE06 was 1.1 to 2.6 eV narrower than the measured band gap."}}, "run_times": {"this_property": ["HSE06 single point with band energies (20 atoms, 12 k-points, bands at 6 k-points): 14 s on 16 vCPUs (AMD EPYC).", "r²SCAN single point (20 atoms, 24 k-points): 30 s on 4 vCPUs (Intel Xeon).", "r²SCAN single point (20 atoms, 72 k-points): 16 s on 16 vCPUs (Intel Xeon).", "r²SCAN single point with band energies, 2 runs (20 atoms, 24 k-points): 8 s (bands at 37 k-points) and 12 s (bands at 17 k-points) on 16 vCPUs.", "r²SCAN+SOC single point with band energies (20 atoms, 24 k-points, with a search for the band edges over many further k-points): 30 s on 16 vCPUs (Intel Xeon).", "Together these used 23 vCPU-minutes.", "Of these, the runs added for a study of the band edges with spin–orbit coupling (methods run: r²SCAN, r²SCAN+SOC) used 20 vCPU-minutes.", "A calculation may also rest on runs that weren't added for it."]}}